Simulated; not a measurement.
{"formula": "PtAuTeO6", "space_group": "C2/c", "property": "refractive index and optical absorption", "method": {"name": "r²SCAN by independent particles, moved to HSE06's gap, without excitons, local fields, phonons or spin–orbit coupling", "program": "dft", "known_error": "We have no test on magnets, and in our tests on 54 other crystals with direct gaps over 1.2 eV, it missed the refractive index measured below the gap by 3% on average."}, "notes": ["The onsets share the error of HSE06's gap. We have no test on such magnets, and in our tests on 44 magnetic insulators of 3d metals HSE06 missed the measured gap by 0.7 eV on average.", "The remaining notes are on the crystal's structure and ground state.", "r²SCAN can choose the wrong magnetic order, or give one to a crystal that really has none."], "caution": "The crystal's structure or ground state is in some doubt; see the notes after the results.", "values": {"refractive_index_at_long_wavelengths": 2.76, "electronic_permittivity": 7.64, "refractive_index_at_589_nm": 2.25, "refractive_index_at_589_nm_by_polarisation": {"at 31° from a": 2.16, "at 35° from c": 2.14, "along b": 2.45}, "birefringence_at_long_wavelengths": 0.462, "birefringence_at_589_nm": 0.303, "abbe_number": null, "onset_of_direct_absorption_at_1_per_μm_eV": 1.87, "onset_above_band_gap_eV": 0.12, "onset_of_direct_absorption_at_10_per_μm_eV": 1.91, "direct_absorption_at_589_nm_per_μm": 52, "efficiency_of_an_ideal_solar_cell_0.5_μm_thick_by_direct_absorption_percent": 24.6}, "structure": {"cell": {"a": 5.119, "b": 9.277, "c": 9.695, "beta": 94.05}, "sites": [["Pt", "4e", 0, 0.3737, 0.25], ["Au", "4a", 0, 0, 0], ["Te", "4e", 0, 0.7033, 0.25], ["O", "8f", 0.1548, 0.4595, 0.8604], ["O", "8f", 0.1891, 0.1474, 0.8648], ["O", "8f", 0.2005, 0.2214, 0.3566]], "relaxed_in": "r²SCAN", "starting_structure": "a calculated one from the Alexandria database"}, "ground_state": {"method": "r²SCAN", "program": "dft", "energy_above_hull_meV_per_atom": 57, "magnetic_order": "antiferromagnetic", "kind_of_order_is_decided_in_this_method": false}, "notes_on_the_results": {"notes": ["Every transition is moved up by 1.17 eV, which makes the least direct gap 1.75 eV, as in HSE06. That is also its band gap, to within 0.02 eV.", "The transition across r²SCAN's least direct gap is forbidden or nearly so: its Kane energy 2|p|²/m is under 0.01 eV. No transition at that point up to 3.0 eV higher has a mean Kane energy of 1 eV.", "The polarisations' onsets lie close together: their spread, from where one reaches 1 per μm to where all do, is 0.03 eV.", "Up to 9 eV, the mean ε₂, smoothed, has 5 peaks, of which the lowest in energy and the most prominent are 15 at 2.0 eV, 3.5 at 2.7 eV, 5.8 at 4.6 eV and 5.9 at 5.4 eV.", "Light of 589 nm lies above the direct gap, so the index there is the real part of a complex one, which we haven't tested and which can change fast with the wavelength. The mean index doesn't rise from 656 nm to 486, where it is 4.64 and 2.67, so it has no Abbe number.", "The mean indices, the absorption, its onsets and the efficiency are from n and k averaged over the three principal polarisations, whose permittivities are the eigenvalues of the complex tensor. The electronic permittivity is the mean of those eigenvalues in the static limit, and so needn't be the mean index squared. At 589 nm the three polarisations have indices of 2.11, 2.18 and 2.45, and coefficients 4πk/λ of 57, 86 and 14 per μm. The principal polarisations aren't all linear here, so their indices differ from those of linear ones, which give the birefringence. Where the polarisations differ much, a real film or powder can be far from their mean, depending on its grains' size and orientation. Strong transitions at lower photon energies push at least one polarisation's ε₁ near or below zero there. Local fields and those transitions' lifetimes would move and weaken that resonance, so the values at this wavelength are only rough.", "Sunlight (AM1.5G) offers 21.1 mA/cm² above the band gap of 1.75 eV, of which a film 500 nm thick on a mirror, with no reflection at its front, absorbs 18.5. With only the radiative loss of a perfect absorber with that gap, a film's efficiency would be 24.6%. That is as uncertain as the absorption near the edge.", "The shift exceeds the gap that it corrects, so the strength of the absorption near the edge is uncertain. Where that absorption is strong, the index is uncertain too, even at long wavelengths. In a magnet one shift for all transitions is crude, and those within an ion's own shell, which colour many such crystals, are missing. If p, d or f levels of Pt, Au and Te form a band edge, spin–orbit coupling mixes them, which can brighten a weak or forbidden transition, though not one that parity forbids.", "The remaining notes are on the crystal's structure and ground state.", "The crystal's relaxation began in space group P-31c with 18 atoms in the primitive cell, and didn't keep that symmetry.", "The magnetic order is undecided, since the states that were compared may fill their orbitals differently.", "Against the structure on which the magnetic orders were first compared, the lowest one's relaxation strains the crystal by up to 4.4% and shifts atoms by up to 0.39 Å.", "The ground state's band edges weren't searched for again with spin–orbit coupling, so its gap with that may be too wide.", "Without a U, the gap in r²SCAN of a compound with moments on an open d shell can be several times too narrow."]}, "run_times": {"this_property": ["HSE06 single point with band energies (36 atoms, 16 k-points, bands at 7 k-points, spin-polarised): 91 s on 32 vCPUs (AMD EPYC).", "r²SCAN single point with independent-particle optics, 2 runs (36 atoms, 384 k-points, spin-polarised): 3.3 min (1 k-point for the optics, 66 empty bands) and 2.1 h (122 empty bands) on 16 vCPUs (AMD EPYC).", "Together these used 35 vCPU-hours."]}}